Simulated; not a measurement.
{"formula": "Pd8PtTe2", "space_group": "C2/m", "property": "relaxed structure and formation energy", "method": {"name": "r²SCAN", "program": "dft", "known_error": "On alloys and other crystals with few anions or none in our tests, it missed measured formation enthalpies by 0.05 eV per atom and volumes by 1.5% on average. Its competing phases and elements may have used any of our builds. Put on one zero, their energies agreed within 0.13 meV per atom in nine of ten, but about one magnetic run in fifty ended in another state."}, "notes": ["A learned potential took the relaxation's first steps, and DFT finished it. No distortion of lower symmetry was looked for, except any that an order of spins or orbitals brings, so the crystal may be unstable against one.", "The values with spin–orbit coupling rest on a further run, with no atom moved. All the others leave it out.", "The hull is built from a list of measured and predicted phases of these elements, in the same method. Most of those were relaxed by a learned potential and then loosely by DFT, which in a few left the potential's cell as it was.", "In our tests the cohesive energies of 22 transition metals missed by 0.4 eV per atom on average, and a compound carries its elements' errors in proportion.", "The states at the Fermi level are averaged over about 0.1 eV.", "A label such as Pd1 counts that element's sites, in the structure's order.", "The formation energy is relative to fcc Pd (ferromagnetic in r²SCAN, unlike the real metal; the moments lower that metal by about 10 meV per Pd atom), fcc Pt and trigonal Te.", "Our list of phases has no other structure of this formula, so none was compared."], "structure": {"cell": {"a": 15.275, "b": 4.064, "c": 6.264, "beta": 108.9}, "sites": [["Pd", "4i", 0.0847, 0, 0.458], ["Pd", "4i", 0.1759, 0, 0.9362], ["Pd", "4i", 0.3632, 0, 0.7971], ["Pd", "4i", 0.4622, 0, 0.2539], ["Pt", "2a", 0, 0, 0], ["Te", "4i", 0.306, 0, 0.3388]], "relaxed_in": "r²SCAN", "before_relaxation": {"source": "a calculated one from the Alexandria database", "space_group": "C2/m", "cell": {"a": 14.9, "b": 4.099, "c": 6.443, "beta": 109.04}, "sites": [["Pd", "4i", 0.0875, 0, 0.4532], ["Pd", "4i", 0.1758, 0, 0.923], ["Pd", "4i", 0.3582, 0, 0.8005], ["Pd", "4i", 0.4623, 0, 0.2573], ["Pt", "2a", 0, 0, 0], ["Te", "4i", 0.2986, 0, 0.3364]]}}, "values": {"formation_energy_eV_per_atom": -0.186, "energy_above_hull_meV_per_atom": 29, "cohesive_energy_eV_per_atom": 4.1, "band_gap_eV": 0.0, "states_at_fermi_level_per_eV_per_atom": 0.59, "unenhanced_sommerfeld_coefficient_mJ_per_K2_per_mol_of_atoms": 1.39, "density_g_per_cm3": 11.75, "volume_Å3_per_atom": 16.72, "magnetic_order": "none", "formation_energy_with_spin_orbit_eV_per_atom": -0.179, "band_gap_with_spin_orbit_eV": 0.0, "states_at_fermi_level_with_spin_orbit_per_eV_per_atom": 0.58, "dimensions_of_bonding": 3, "is_polar": false, "nearest_neighbours_Å": {"Pd–Te": 2.61, "Pd–Pt": 2.74}, "neighbours": {"Pd1": "2 Te at 2.68 Å, 1 Pt at 2.74 Å and 8 Pd at 2.78 to 2.96 Å", "Pd2": "3 Te (1 at 2.66 and 2 at 2.74 Å), 8 Pd at 2.81 to 3.25 Å and 1 Pt at 2.84 Å", "Pd3": "3 Te (1 at 2.72 and 2 at 3.18 Å), 7 Pd (6 at 2.77 to 2.85 and 1 at 3.25 Å) and 2 Pt at 2.90 Å [1 more Te at 3.77 Å]", "Pd4": "1 Te at 2.61 Å, 2 Pt at 2.75 Å and 9 Pd at 2.77 to 2.96 Å", "Pt": "12 Pd at 2.74 to 2.90 Å [cuboctahedron]", "Te": "9 Pd (7 at 2.61 to 2.74 and 2 at 3.18 Å)"}, "lowest_mixture_of_other_formulas": [{"formula": "Pd5Te", "space_group": "C2/m", "share_of_atoms": 0.727, "formation_energy_eV_per_atom": -0.208, "structure_is_by_analogy": true}, {"formula": "Pd3Te2", "space_group": "R32", "share_of_atoms": 0.151, "formation_energy_eV_per_atom": -0.398, "structure_is_from": "OQMD"}, {"formula": "PdPt3", "space_group": "Cmmm", "share_of_atoms": 0.121, "formation_energy_eV_per_atom": -0.03, "structure_is_from": "Alexandria"}], "energy_above_that_mixture_meV_per_atom": 29}, "notes_on_the_results": {"notes": ["Through its 2 Te, Pd1 shares edges with 2 Pd, and corners with 12 Pd (Pd–Te–Pd 64 to 160°). Through their 3 Te, Pd2 and Pd3 each share edges with 4 Pd, and corners with 16 Pd (Pd–Te–Pd 57 to 160°). Through its 1 Te, Pd4 shares corners with 8 Pd (Pd–Te–Pd 66 to 132°). That count leaves out Pt.", "No lower state came from starting with parallel or opposed spins."]}, "run_times": {"relaxation_and_ground_state": ["The learned potential PET-MAD, first guess at the structure, which DFT may not use (11 atoms): 22 s on 4 vCPUs (Intel Xeon).", "r²SCAN single point, 5 runs (11 atoms): from 12 s to 29 s (both of those: 200 k-points, light settings) on 4 vCPUs (Intel Xeon), summing to 1.8 min.", "r²SCAN single point, 8 runs: from 7 s (11 atoms, 200 k-points, spin-polarised, light settings) to 31 s (22 atoms, 120 k-points, spin-polarised, light settings) on 16 vCPUs, summing to 2.2 min.", "r²SCAN relaxation (11 atoms, 243 k-points, 7 steps): 13 s on 16 vCPUs (AMD EPYC).", "r²SCAN single point with band energies (11 atoms, 240 k-points, bands at 348 k-points): 14 s on 16 vCPUs (AMD EPYC).", "r²SCAN single point with density of states (11 atoms, 135 k-points, 1,080-point k-mesh for the density of states): 8 s on 16 vCPUs (AMD EPYC).", "r²SCAN+SOC single point with density of states (11 atoms, 135 k-points, 1,080-point k-mesh for the density of states): 38 s on 16 vCPUs (AMD EPYC).", "Together these used 63 vCPU-minutes."]}}